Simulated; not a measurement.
{"material": "amorphous SiO₂/largely crystalline HfO₂ with an oxide layer of 50% P and 50% Zr", "family": "dipole layers between amorphous silica and largely crystalline hafnia", "design": {"dopant": "Zr", "codopant": "P", "share": 50}, "added_cations_1e14_per_cm2": {"P": 3.63, "Zr": 3.63}, "method": "Learned potentials made this structure. NEP89 quenched the two films, and PET-MAD relaxed them, and then, with every mass set to 25 u, melted the middle of the stack at 5000 K, held it at 3200 K for 4.5 ps, cooled it to 1400 K in 9 ps and then to 100 K, and relaxed it. r²SCAN at 500 eV (PAW, Γ point, dipole correction) then relaxed it for up to 12 steps, towards 0.12 eV/Å. Atoms tagged 0 stayed where the potentials put them, and those tagged 2 moved as one body. The undoped stacks' and crystalline oxides' values were calculated beforehand in the DFT code, with the same PAW files. A threshold shift is the vacuum step of a blank, which is the same stack with a layer of HfO₂, less this stack's. In trials with P alone, no chain of bonds joined the silica to the hafnia in 3 of 16 cells. The shift of such a cell is that of two separate faces with the oxide between them, and not of a bonded gate stack.", "check_against_measurements": "This method missed its check: for six elements, differences between mean shifts were 0.32 V off, where 0.25 was allowed and predicting no change gives 0.44. That supports a large change's direction, and not its size. The other quantities are unchecked. No measured shift was compared for P. No measured shift was compared for Zr.", "limits": "There is no silicon channel, gate metal or fixed charge, and the layer was put at the interface by hand. The potentials have no explicit long-range electrostatics. PET-MAD's energies favour large dipoles more than r²SCAN's do, so it probably exaggerates differences between layers. The slab's free faces can set its gap. The melt's height is fixed by an assumed volume for each oxide, which the added thickness mostly repeats.", "note": "This is one small glass. Its step scatters from glass to glass by 0.6 to 1.2 V, depending on the layer, so only the mean of many is a prediction. A state's shares are as the DFT code divides it among the atoms, and another division would give other shares.", "zero_of_the_shifts": "The blank only adds HfO₂ to HfO₂, which should shift nothing, yet its vacuum step lies 0.26 ± 0.05 V from that of the stack with no layer, for an unknown cause. So the zero of these shifts is unsure by about that much, and those from the blank were mostly more negative than the measured ones.", "threshold_shift_of_all_cells_V": {"mean": -0.347, "standard_error": 0.082, "cells": 127, "mean_from_the_stack_with_no_layer": -0.082}, "r2SCAN": {"vacuum_step_hafnia_less_silica_eV": 0.22, "slab_gap_eV": 3.947, "highest_filled_state_shares": {"Si": 0.0, "O": 0.95, "Hf": 0.05, "P": 0.0, "Zr": 0.0}, "lowest_empty_state_shares": {"Si": 0.0, "O": 0.33, "Hf": 0.24, "P": 0.0, "Zr": 0.43}, "threshold_shift_V": -0.616, "largest_force_left_eV_per_angstrom": 0.089, "dopants": {"P": {"effective_coordination_number": 3.95, "oxygen_bond_angstrom": 1.538, "share_of_its_oxygens_on_Si": 0.25, "share_of_its_oxygens_on_Hf": 0.56}, "Zr": {"effective_coordination_number": 5.49, "oxygen_bond_angstrom": 2.11, "share_of_its_oxygens_on_Si": 0.25, "share_of_its_oxygens_on_Hf": 0.65}}, "Si_O_Si_bridges": 43, "oxygens_on_one_Si": 10, "O_O_bonds": 0}, "structure_from_the_learned_potentials": {"cell_angstrom": [10.5, 10.5, 31.0], "elements": "Si O O Si Si Si Si O O Si Si O Si O O O O O O Si O O Si O O O O Si O Si O Si O O O O O O Si O O O Si O Si O Si Si O Si O Si Si O O Si O O O O O O O Si O Si O O O O O O O O O O Hf O O O O O O Hf Hf O Hf Hf Hf Hf O Hf O O Hf Hf Hf O O O O O O Hf Hf O O O O O O O Hf O O Hf O O O O O Hf O Hf O O O O O O O Hf O Hf O Hf Hf O O O Hf O Hf Hf O P Zr P O O O P O O Zr O O P O O O O Zr O O O O Zr O O", "tags": "11100111110010101000110110011010100010101011100001110010100110110111010111121121121111111211121121112122112111212211122121112212122112112111221111111111111111111111111111", "positions_angstrom": [[2.491, 2.105, 15.057], [4.31, 4.727, 10.789], [3.132, 9.36, 12.321], [3.596, 3.694, 6.766], [5.059, 10.08, 8.585], [6.886, 6.415, 13.429], [1.628, 5.726, 12.744], [8.018, 1.46, 16.111], [1.32, 3.233, 15.276], [2.608, 8.538, 13.592], [6.963, 6.134, 8.353], [6.933, 4.547, 8.643], [9.256, 10.271, 11.184], [4.485, 0.013, 5.375], [5.608, 5.628, 12.885], [4.47, 0.942, 7.889], [2.821, 1.774, 13.494], [0.477, 1.61, 8.032], [4.698, 9.013, 7.438], [1.615, 8.083, 7.224], [2.984, 4.918, 13.176], [10.08, 5.676, 9.516], [4.222, 6.594, 6.718], [10.272, 3.485, 11.274], [7.781, 3.586, 11.009], [10.227, 4.294, 7.375], [6.672, 10.283, 8.752], [4.492, 9.717, 11.515], [4.887, 3.163, 12.839], [5.058, 1.201, 6.372], [8.895, 3.069, 13.498], [3.952, 9.093, 5.974], [10.146, 10.478, 9.871], [4.401, 7.62, 5.438], [2.312, 8.982, 6.015], [0.42, 6.954, 7.152], [1.93, 7.251, 12.982], [8.428, 6.353, 7.65], [4.256, 3.356, 9.867], [5.656, 6.439, 7.461], [10.037, 9.571, 12.41], [4.059, 3.789, 8.313], [3.956, 1.933, 12.332], [3.36, 2.345, 10.844], [7.149, 3.231, 9.559], [4.502, 2.638, 5.921], [7.608, 0.792, 7.853], [0.862, 3.185, 7.85], [8.03, 2.126, 8.724], [7.043, 8.057, 10.995], [1.523, 9.112, 14.632], [0.473, 4.582, 10.328], [9.959, 5.845, 7.891], [2.048, 3.235, 6.749], [8.034, 9.288, 10.772], [10.395, 0.1, 8.286], [6.875, 7.108, 9.689], [1.39, 3.783, 9.276], [3.802, 5.15, 6.117], [4.224, 9.838, 9.929], [4.906, 0.635, 12.169], [8.996, 0.065, 7.424], [9.673, 7.374, 14.738], [4.432, 4.65, 12.412], [0.916, 9.347, 8.025], [8.918, 2.826, 11.912], [5.696, 2.604, 9.865], [5.618, 8.575, 11.615], [6.688, 1.162, 6.537], [1.462, 5.486, 11.193], [2.917, 7.122, 7.633], [7.616, 7.234, 12.27], [5.5, 7.203, 19.502], [0.51, 6.186, 20.524], [5.607, 0.571, 15.829], [6.845, 0.299, 25.625], [7.765, 2.818, 19.501], [1.235, 4.487, 18.022], [8.775, 6.075, 23.985], [7.887, 0.94, 18.974], [3.047, 10.0, 18.061], [10.039, 4.035, 23.244], [2.07, 6.876, 16.907], [7.252, 10.358, 20.756], [9.734, 7.888, 19.969], [4.169, 2.535, 21.38], [1.896, 9.952, 19.978], [5.976, 5.845, 20.826], [0.286, 2.404, 22.178], [5.373, 5.875, 24.494], [9.205, 7.499, 21.888], [5.691, 2.335, 22.708], [9.623, 2.779, 20.384], [3.686, 9.467, 24.453], [4.584, 8.569, 20.846], [10.472, 5.988, 22.636], [7.712, 7.653, 23.279], [1.344, 0.843, 21.424], [5.719, 9.772, 19.449], [4.031, 5.128, 20.842], [6.758, 4.877, 25.468], [0.877, 8.375, 18.642], [0.478, 7.576, 23.749], [5.605, 9.918, 24.434], [1.838, 6.464, 19.02], [6.581, 8.5, 21.665], [7.519, 2.742, 23.535], [6.487, 5.978, 22.735], [3.553, 10.199, 21.415], [1.588, 3.538, 20.875], [2.097, 2.538, 23.37], [6.22, 4.088, 20.006], [2.85, 0.61, 23.197], [6.171, 7.946, 24.605], [8.132, 5.55, 14.004], [6.495, 8.367, 18.144], [7.309, 6.545, 17.54], [6.491, 0.331, 22.817], [4.731, 4.162, 23.471], [8.28, 8.859, 18.969], [3.619, 6.607, 24.997], [2.999, 4.134, 22.362], [8.316, 4.326, 18.188], [9.317, 0.343, 17.734], [8.654, 9.333, 23.896], [9.998, 0.867, 23.34], [10.298, 9.533, 16.506], [9.01, 2.462, 25.574], [0.189, 5.425, 13.483], [1.946, 5.701, 22.962], [4.566, 1.353, 24.021], [4.254, 3.432, 19.514], [10.331, 0.98, 14.628], [8.288, 0.991, 24.455], [0.826, 8.716, 21.077], [10.287, 9.408, 22.706], [8.412, 4.118, 24.67], [9.119, 9.96, 21.085], [0.483, 0.523, 18.9], [6.897, 1.881, 21.055], [2.569, 7.734, 23.752], [1.564, 9.665, 23.501], [4.058, 1.164, 17.284], [2.686, 4.804, 16.563], [9.706, 6.5, 18.277], [4.84, 7.283, 15.402], [9.848, 9.598, 14.367], [9.58, 5.883, 14.538], [3.639, 2.917, 15.993], [3.005, 7.903, 19.806], [5.02, 8.058, 16.687], [7.099, 0.256, 15.703], [6.233, 7.262, 14.689], [2.792, 2.169, 18.668], [9.728, 2.723, 15.301], [4.035, 7.507, 22.416], [8.746, 1.242, 11.63], [8.341, 5.833, 18.422], [3.642, 4.98, 18.247], [7.985, 6.117, 19.941], [3.931, 8.182, 14.506], [9.753, 4.911, 15.677], [0.814, 2.756, 19.003], [7.692, 10.146, 14.426], [7.451, 9.737, 16.828], [9.995, 2.256, 17.404], [4.241, 5.903, 15.543], [1.719, 8.987, 16.81], [2.476, 0.734, 15.933], [5.382, 2.257, 18.345]]}, "structure_after_r2SCAN": {"cell_angstrom": [10.5, 10.5, 31.0], "elements": "Si O O Si Si Si Si O O Si Si O Si O O O O O O Si O O Si O O O O Si O Si O Si O O O O O O Si O O O Si O Si O Si Si O Si O Si Si O O Si O O O O O O O Si O Si O O O O O O O O O O Hf O O O O O O Hf Hf O Hf Hf Hf Hf O Hf O O Hf Hf Hf O O O O O O Hf Hf O O O O O O O Hf O O Hf O O O O O Hf O Hf O O O O O O O Hf O Hf O Hf Hf O O O Hf O Hf Hf O P Zr P O O O P O O Zr O O P O O O O Zr O O O O Zr O O", "tags": "11100111110010101000110110011010100010101011100001110010100110110111010111121121121111111211121121112122112111212211122121112212122112112111221111111111111111111111111111", "positions_angstrom": [[2.801, 2.105, 15.072], [4.498, 4.754, 10.751], [3.34, 9.384, 12.362], [3.596, 3.694, 6.766], [5.059, 10.08, 8.585], [7.171, 6.392, 13.345], [1.886, 5.7, 12.71], [8.392, 1.494, 16.106], [1.652, 3.25, 15.283], [2.908, 8.493, 13.609], [6.963, 6.134, 8.353], [6.933, 4.547, 8.643], [9.366, 10.284, 11.204], [4.485, 0.013, 5.375], [5.88, 5.6, 12.838], [4.47, 0.942, 7.889], [3.085, 1.769, 13.502], [0.477, 1.61, 8.032], [4.698, 9.013, 7.438], [1.615, 8.083, 7.224], [3.238, 4.884, 13.128], [10.138, 5.713, 9.517], [4.222, 6.594, 6.718], [10.315, 3.56, 11.298], [7.829, 3.557, 11.026], [10.227, 4.294, 7.375], [6.672, 10.283, 8.752], [4.654, 9.719, 11.5], [5.138, 3.149, 12.758], [5.058, 1.201, 6.372], [9.052, 3.045, 13.534], [3.952, 9.093, 5.974], [10.221, 10.503, 9.872], [4.401, 7.62, 5.438], [2.312, 8.982, 6.015], [0.42, 6.954, 7.152], [2.256, 7.208, 12.968], [8.428, 6.353, 7.65], [4.326, 3.378, 9.857], [5.656, 6.439, 7.461], [10.19, 9.569, 12.388], [4.059, 3.789, 8.313], [4.153, 1.946, 12.298], [3.446, 2.4, 10.869], [7.185, 3.234, 9.572], [4.502, 2.638, 5.921], [7.608, 0.792, 7.853], [0.862, 3.185, 7.85], [8.03, 2.126, 8.724], [7.178, 8.071, 10.953], [1.833, 9.082, 14.63], [0.534, 4.624, 10.34], [9.959, 5.845, 7.891], [2.048, 3.235, 6.749], [8.139, 9.326, 10.746], [10.395, 0.1, 8.286], [6.919, 7.138, 9.653], [1.39, 3.783, 9.276], [3.802, 5.15, 6.117], [4.269, 9.79, 9.936], [5.102, 0.658, 12.063], [8.996, 0.065, 7.424], [9.975, 7.375, 14.692], [4.688, 4.644, 12.371], [0.916, 9.347, 8.025], [8.999, 2.836, 11.944], [5.737, 2.582, 9.828], [5.772, 8.573, 11.608], [6.688, 1.162, 6.537], [1.604, 5.478, 11.168], [2.917, 7.122, 7.633], [7.832, 7.204, 12.147], [5.978, 7.184, 19.463], [0.995, 6.21, 20.493], [5.995, 0.591, 15.781], [7.348, 0.298, 25.589], [8.256, 2.822, 19.476], [1.674, 4.492, 17.988], [9.278, 6.074, 23.949], [8.334, 0.945, 18.96], [3.505, 9.998, 18.021], [10.542, 4.034, 23.208], [2.512, 6.895, 16.866], [7.722, 10.357, 20.732], [10.194, 7.905, 19.946], [4.669, 2.528, 21.348], [2.377, 9.961, 19.947], [6.471, 5.837, 20.795], [0.785, 2.407, 22.161], [5.876, 5.875, 24.459], [9.708, 7.502, 21.867], [6.188, 2.35, 22.681], [10.118, 2.772, 20.365], [4.189, 9.466, 24.417], [5.057, 8.55, 20.802], [10.971, 5.991, 22.613], [8.215, 7.653, 23.243], [1.84, 0.852, 21.382], [6.193, 9.758, 19.421], [4.538, 5.113, 20.813], [7.261, 4.876, 25.433], [1.337, 8.404, 18.614], [0.981, 7.575, 23.713], [6.108, 9.917, 24.399], [2.294, 6.47, 18.977], [7.067, 8.485, 21.625], [8.022, 2.741, 23.499], [7.001, 5.967, 22.695], [4.039, 10.186, 21.375], [2.086, 3.544, 20.838], [2.6, 2.538, 23.334], [6.712, 4.099, 19.928], [3.353, 0.609, 23.161], [6.674, 7.945, 24.569], [8.442, 5.564, 13.903], [6.962, 8.35, 18.112], [7.81, 6.547, 17.496], [6.994, 0.33, 22.782], [5.234, 4.161, 23.436], [8.751, 8.878, 18.917], [4.122, 6.606, 24.961], [3.494, 4.134, 22.334], [8.836, 4.345, 18.183], [9.756, 0.338, 17.735], [9.157, 9.332, 23.86], [10.501, 0.866, 23.304], [10.681, 9.543, 16.48], [9.513, 2.462, 25.538], [0.478, 5.398, 13.482], [2.449, 5.7, 22.926], [5.069, 1.352, 23.985], [4.729, 3.43, 19.482], [10.702, 1.012, 14.573], [8.79, 0.99, 24.42], [1.311, 8.728, 21.04], [10.79, 9.408, 22.68], [8.915, 4.117, 24.634], [9.591, 9.939, 21.046], [0.94, 0.53, 18.865], [7.403, 1.904, 21.034], [3.072, 7.733, 23.717], [2.067, 9.664, 23.465], [4.472, 1.179, 17.249], [3.103, 4.811, 16.532], [10.209, 6.525, 18.231], [5.218, 7.291, 15.369], [10.196, 9.626, 14.363], [9.864, 5.889, 14.504], [4.002, 2.91, 15.944], [3.471, 7.903, 19.766], [5.467, 8.054, 16.646], [7.487, 0.286, 15.696], [6.573, 7.289, 14.586], [3.243, 2.18, 18.651], [10.042, 2.727, 15.292], [4.548, 7.484, 22.378], [8.864, 1.253, 11.648], [8.849, 5.854, 18.386], [4.076, 4.969, 18.206], [8.49, 6.16, 19.901], [4.246, 8.172, 14.513], [10.006, 4.92, 15.648], [1.267, 2.762, 18.974], [8.076, 10.174, 14.421], [7.84, 9.773, 16.819], [10.408, 2.255, 17.378], [4.66, 5.894, 15.5], [2.121, 9.009, 16.799], [2.813, 0.734, 15.944], [5.818, 2.245, 18.286]]}, "run_times": ["melt and quench of 2 cells with the learned potential PET-MAD, 64 runs (170 atoms): 2,089 to 5,265 s each on 4 vCPUs (AMD EPYC, Intel Xeon).", "r²SCAN relaxation, 128 runs (170 atoms): 126 to 1,198 s each on 16 vCPUs (AMD EPYC, Intel Xeon).", "HSE06 single point, 4 runs (170 atoms): 763 to 935 s each on 16 vCPUs (Intel Xeon)."]}